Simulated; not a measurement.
{"formula": "BaCoN3", "space_group": "C2/m", "property": "band gap", "method": {"name": "HSE06, without phonons or spin–orbit coupling", "program": "dft", "known_error": "In our tests on 44 magnetic insulators of 3d metals, HSE06 missed the measured gap, mostly an edge of absorption, by 0.7 eV on average, and was usually too wide."}, "notes": ["Whether the gap is direct is judged in the zone of the magnetic cell, which is twice as large as the crystal's primitive cell and folds its bands.", "HSE06 can open a false gap in a magnetic chalcogenide, pnictide or intermetallic compound of V, Cr, Fe, Co or Ni that is really a metal, or make a real gap far too wide: in one of our tests three times the measured one.", "The remaining notes are on the crystal's structure and ground state.", "r²SCAN can choose the wrong magnetic order, or give one to a crystal that really has none."], "values": {"band_gap_eV": 2.01, "gap_type": "indirect, but nearly direct", "least_direct_gap_eV": 2.02}, "structure": {"cell": {"a": 11.486, "b": 4.349, "c": 7.682, "beta": 100.87}, "sites": [["Ba", "4i", 0.1762, 0, 0.2788], ["Co", "4i", 0.4651, 0, 0.3585], ["N", "4i", 0.3541, 0, 0.993], ["N", "4i", 0.3803, 0, 0.533], ["N", "4i", 0.4032, 0, 0.1402]], "relaxed_in": "r²SCAN", "starting_structure": "a calculated one from the Open Quantum Materials Database"}, "ground_state": {"method": "r²SCAN", "program": "dft", "energy_above_hull_meV_per_atom": 0, "band_gap_eV": 0.53, "magnetic_order": "antiferromagnetic"}, "run_times": {"this_property": ["HSE06 single point with band energies (20 atoms, 24 k-points, bands at 9 k-points, spin-polarised): 55 s on 16 vCPUs (AMD EPYC)."]}}